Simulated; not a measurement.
{"formula": "Ca2Pt3AuSi4", "space_group": "P-4m2", "property": "Mössbauer parameters", "of": {"nucleus": "197Au"}, "method": {"name": "r²SCAN", "program": "dft", "known_error": "Those of linear gold(I) were 11 to 38% too small, and those of square-planar gold(III) up to 1.9 mm/s off, most of all where the measured one is near zero."}, "notes": ["Spin–orbit coupling is left out, which can move the gradients at and beside Pt and Au. In our tests it moved some heavy elements' by next to nothing, and Bi's in Bi₂Se₃ by over half.", "The line was fitted to shifts from −1.47 to +2.45 mm/s, so one outside that range may be further off."], "values": {"sites": {"Au": {"isomer_shift_mm_per_s": null, "quadrupole_splitting_mm_per_s": 0.47, "Vzz_1e21_V_per_m2": 4.39, "asymmetry": 0, "Vzz_axis": "along c"}}}, "structure": {"cell": {"a": 4.239, "c": 9.889}, "sites": [["Ca", "2g", 0, 0.5, 0.2551], ["Pt", "1a", 0, 0, 0], ["Pt", "2g", 0, 0.5, 0.6221], ["Au", "1b", 0.5, 0.5, 0], ["Si", "1c", 0.5, 0.5, 0.5], ["Si", "1d", 0, 0, 0.5], ["Si", "2g", 0, 0.5, 0.8644]], "relaxed_in": "r²SCAN", "starting_structure": "a calculated one from the Alexandria database"}, "ground_state": {"method": "r²SCAN", "program": "dft", "energy_above_hull_meV_per_atom": 6, "magnetic_order": "none"}, "notes_on_the_results": {"notes": ["The parameters are for atoms at rest. Velocities are for the γ ray of 77.3 keV. The splitting has the sign of eQVzz, for the ground level's tabulated quadrupole moment Q of +547 mb (Stone, IAEA, INDC(NDS)-0833, 2021).", "At Au the isomer shift comes out as +3.08 mm/s.", "By Löwdin's projections in the DFT code, Au's d orbitals hold 9.55 electrons, and dxy + dx²−y² − (dxz + dyz)/2 − dz² is 0.00, with z along the axis of Vzz. These counts move charge from anions to cations, so they compare only between sites with like neighbours, and to about 0.03 electron. A positive imbalance makes Vzz more positive, but uneven p orbitals, which aren't counted, often outweigh it.", "The isomer shift is against a source in Pt, from the density at the nucleus by a straight line that is fitted to the measured shifts of 12 sites. It misses those by nearly a fifth of their range, so the shift isn't given as a value."]}, "run_times": {"this_property": ["r²SCAN single point with electric field gradients (10 atoms, 2,250 k-points): 3.2 min on 4 vCPUs (Intel Xeon).", "r²SCAN single point with electric field gradients on a coarser k-mesh as a check (10 atoms, 1,024 k-points): 84 s on 4 vCPUs (Intel Xeon).", "r²SCAN single point (10 atoms, 486 k-points): 32 s on 4 vCPUs (AMD EPYC).", "Together these used 21 vCPU-minutes."]}}